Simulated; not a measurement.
{"formula": "Lu", "space_group": "P6_3/mmc", "property": "the elastic constants, and the bulk, shear and Young's moduli", "method": {"name": "small strains, starting from the crystal as relaxed in RPBE", "program": "our DFT code", "run_in": "RPBE", "as_run": ["Our DFT code strained the relaxed crystal, in RPBE."], "in_general": "The cell is strained slightly along each independent direction, its atoms are relaxed, and the elastic constants are read from the stresses, in the ground state's own method and magnetic order. The moduli are Hill's means for a dense polycrystal at 0 K. They say how a perfect crystal gives at first, and nothing of when it yields or breaks. Our DFT code, VASP or ABINIT gives the forces and stresses, and our own scripts fit the constants to them. Outside our DFT code they also relax the atoms, and they correct VASP's stress for its cutoff."}, "notes": ["Our DFT code strained the relaxed crystal, in RPBE."], "values": {"bulk_modulus_in_GPa": 43, "shear_modulus_in_GPa": 29, "Young's_modulus_in_GPa": 71}, "structure": {"cell": {"a": 3.556, "c": 5.558}, "sites": [["Lu", "2c", "1/3", "2/3", 0.25]], "relaxed_in": "RPBE", "starting_structure": "a measured one from the Crystallography Open Database"}, "notes_on_the_results": {"notes": ["Elastic constants in GPa (atoms relaxed under strains of about 2%, x along a and y in the plane of a and b): C₁₁ = 84.6, C₁₂ = 28.0, C₁₃ = 19.2, C₃₃ = 85.4, C₄₄ = 26.9.", "A polycrystal, by Hill's mean: bulk modulus 43.0 GPa, shear modulus 28.8 GPa, Young's modulus 70.7 GPa, Poisson's ratio 0.23."]}, "run_times": {"this_calculation": ["Our DFT code, RPBE relaxation in a fixed cell for the elastic constants, 2 runs (2 atoms, 7,935 k-points, 1 step): 8 s each on 4 vCPUs (AMD EPYC).", "Our DFT code, RPBE relaxation in a fixed cell for the elastic constants, 2 runs (2 atoms, 7,935 k-points, 3 steps): 26 to 31 s each on 16 vCPUs (AMD EPYC).", "Together these used 16 vCPU-minutes."]}}